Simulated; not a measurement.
{"formula": "MnSe2", "space_group": "R-3m", "property": "orbital make-up of the electronic states", "method": {"name": "r²SCAN+rVV10, with Löwdin's projections of the states", "program": "our DFT code", "known_error": "In our tests on 61 crystals, our DFT code and VASP agreed within 0.05 eV on a centre and 1 point on a share nine times in ten, but another choice of orbitals often changes a share by 10 to 60% of itself, and typically moves a centre by 0.1 eV, or by 0.3 for an early metal's d and 0.7 for a metal's p."}, "notes": ["Our DFT code projects the states on free atoms' orbitals, made orthogonal by Löwdin's method, and our own script averages over energy, so counts and shares are approximate.", "A shell's centre is the mean energy of the middle 80% of its filled states, over all its element's atoms, and its marks are the means around their 10% and 90% points. Its count includes its share of the bonds, so a formally empty shell has one too.", "Energies are from the Fermi level, and states are counted down to −12 eV, or −17 for Se 4p. A shell may have gaps between its marks, so its centre is a mean and needn't be a level. Weight in a distant band can pull a mark far out, and the centre too.", "Densities of states are of both spins, and are converged to about 5%, except beside narrow peaks and in dips. Those at the Fermi level are averaged over about 0.1 eV, so beside a steep edge they take in its tail.", "The rest of the states lies in shells that aren't named, such as most elements' outer s, or in no orbital, as between the atoms. Most metals' empty p shells aren't projected on, so their neighbours' counts and shares take in part of that weight.", "These states are calculated without spin–orbit coupling, which would split Se 4p.", "The remaining notes are on the crystal's structure and ground state.", "Without a U, r²SCAN+rVV10 can turn an insulating sulfide or selenide with moments into a metal, as r²SCAN did GaV₄S₈ in our tests, though most such metals had no gap in HSE06 either.", "r²SCAN+rVV10 can give a metal moments that are too large, or that the real one lacks, and can choose the wrong order.", "r²SCAN's large moments on Mn made several metals' volumes over 5% too large in our tests."], "structure": {"cell": {"a": 3.541, "c": 17.81}, "sites": [["Mn", "3a", 0, 0, 0], ["Se", "6c", 0, 0, 0.2545]], "relaxed_in": "r²SCAN+rVV10", "starting_structure": "a calculated one from the Alexandria database"}, "values": {"filled_shells": {"Mn 3d": {"electrons_per_atom": 5.3, "centre_eV": -3.68, "lower_mark_eV": -5.0, "upper_mark_eV": -2.2}, "Se 4p": {"electrons_per_atom": 4.5, "centre_eV": -3.21, "lower_mark_eV": -5.3, "upper_mark_eV": -1.1}}, "states_at_the_fermi_level_per_eV_per_atom": 0.25, "mean_states_per_eV_per_atom_in_ranges_from_the_fermi_level": {"−1.5 to 0 eV": 0.35, "−0.3 to 0 eV": 0.23, "0 to 0.3 eV": 0.27, "0 to 1.5 eV": 0.72}, "shares_at_the_fermi_level_percent": {"Se 4p": 77, "Mn 3d": 19, "the rest": 4}, "states_at_the_fermi_level_per_eV_per_atom_of_its_element": {"Mn 3d": 0.14, "Se 4p": 0.29}}, "ground_state": {"method": "r²SCAN+rVV10", "program": "our DFT code", "energy_above_hull_meV_per_atom": 6, "magnetic_order": "ferromagnetic"}, "notes_on_the_results": {"notes": ["Within 1.5 eV of the Fermi level the density of states, per eV and atom and averaged over about 0.1 eV, is highest (1.63) at the upper end of that range. Within 1.5 eV of the Fermi level it is lowest (0.22) at −0.30 eV.", "The remaining notes are on the crystal's structure and ground state.", "The crystal's relaxation began in space group P-1 with 12 atoms in the primitive cell, and ended within 0.03 Å of the higher symmetry of space group R-3m.", "The crystal lies 6 meV per atom above another structure of this formula, one built by analogy with a form of VSe₂, in space group P-3m1."]}, "run_times": {"this_property": ["Our DFT code, r²SCAN+rVV10 single point with density of states (12 atoms, 6×6×6 k-mesh, 1,452-point k-mesh for the density of states, spin-polarised): 4.4 min on 16 vCPUs (Intel Xeon)."]}}